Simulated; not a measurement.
{"formula": "BaSrGa4O8", "space_group": "P-31m", "property": "lattice thermal conductivity", "of": {"temperature_K": 300}, "method": {"name": "harmonic phonons by finite displacements in r²SCAN", "program": "Our DFT code for the forces and phonopy 4.13 for the interpolation, with our own scripts for the force constants and sums", "known_error": "In our tests of r²SCAN, 11 of 136 crystals with a measured structure had an imaginary mode, and in 7 crystals whose lowest mode was at 20i to 73i cm⁻¹, VASP's lay within 9 cm⁻¹ of it."}, "notes": ["The remaining notes are on the crystal's structure and ground state.", "The gap in r²SCAN is typically 20 to 30% too narrow, by our tests."], "caution": "Some of these results are doubtful; see the notes after them.", "structure": {"cell": {"a": 5.382, "c": 8.126}, "sites": [["Ba", "1a", 0, 0, 0], ["Sr", "1b", 0, 0, 0.5], ["Ga", "4h", "1/3", "2/3", 0.2246], ["O", "2c", "1/3", "2/3", 0], ["O", "6k", 0.345, 0, 0.2909]], "relaxed_in": "r²SCAN", "starting_structure": "a calculated one from the Open Quantum Materials Database"}, "values": {"conductivity_W_per_m_K": null}, "ground_state": {"method": "r²SCAN", "program": "our DFT code", "energy_above_hull_meV_per_atom": 15, "magnetic_order": "none"}, "notes_on_the_results": {"notes": ["No conductivity was calculated, since the Boltzmann equation needs every phonon to be real.", "There are imaginary modes at 2 of the 4 wavevectors that were calculated. The lowest calculated mode is 33i cm⁻¹ at Γ. It has 67% of its kinetic energy on O and 31% on Ba, and moves the atoms mostly perpendicular to c. O moves furthest. So the crystal would distort at 0 K, unless zero-point motion prevents it. Heat can make such a structure stable, which harmonic phonons can't show.", "The remaining notes are on the crystal's structure and ground state.", "The crystal lies 15 meV per atom above another structure of this formula, one from OQMD in space group Imm2."]}, "run_times": {"this_property": ["Our DFT code, r²SCAN single point, 13 runs (14 atoms, 96 k-points): 7 to 15 s each on 4 vCPUs (AMD EPYC), summing to 3.1 min.", "Our DFT code, r²SCAN single point, 32 runs (28 atoms, 48 k-points): 14 to 44 s each on 16 vCPUs (Intel Xeon), summing to 13 min.", "Our DFT code, r²SCAN DFPT permittivity and Born charges with their ground state (14 atoms, 48 k-points, further k-points of its own for the field's response): 17 s on 16 vCPUs (Intel Xeon).", "phonopy, phonon spectrum and thermal properties from given force constants (14 atoms): 5 s on 4 vCPUs (AMD EPYC).", "phonopy, phonon density of states from given force constants (14 atoms): 2 s on 4 vCPUs (AMD EPYC).", "Together these used 3.8 vCPU-hours."]}}